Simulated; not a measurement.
{"formula": "KZrSe2F", "space_group": "P2_1/m", "property": "orbital make-up of the electronic states", "method": {"name": "r²SCAN+rVV10, with Löwdin's projections of the states", "program": "our DFT code", "known_error": "In our tests on 61 crystals, our DFT code and VASP agreed within 0.05 eV on a centre and 1 point on a share nine times in ten, but another choice of orbitals often changes a share by 10 to 60% of itself, and typically moves a centre by 0.1 eV, or by 0.3 for an early metal's d and 0.7 for a metal's p."}, "notes": ["Our DFT code projects the states on free atoms' orbitals, made orthogonal by Löwdin's method, and our own script averages over energy, so counts and shares are approximate.", "A shell's centre is the mean energy of the middle 80% of its filled states, over all its element's atoms, and its marks are the means around their 10% and 90% points. Its count includes its share of the bonds, so a formally empty shell has one too.", "What a shell has below the lowest energy that is counted, as in the 2s bands of N, O and F, is left out, so its count can be short.", "Energies are from the valence-band top, and states are counted down to −12 eV, or −17 for K 3p. A shell may have gaps between its marks, so its centre is a mean and needn't be a level. Weight in a distant band can pull a mark far out, and the centre too.", "The shares of the highest filled and the lowest empty state are means over any states that are degenerate with them. Those within 0.3 eV can differ, since a flatter band nearby can outweigh that state.", "The rest of the states lies in shells that aren't named, such as most elements' outer s, or in no orbital, as between the atoms. Most metals' empty p shells aren't projected on, so their neighbours' counts and shares take in part of that weight.", "These states are calculated without spin–orbit coupling, which would split Se 4p.", "The remaining notes are on the crystal's structure and ground state.", "The gap in r²SCAN+rVV10 is typically 20 to 30% too narrow, by our tests."], "values": {"filled_shells": {"K 3p": {"electrons_per_atom": 6.0, "centre_eV": -12.88, "lower_mark_eV": -13.0, "upper_mark_eV": -12.6}, "Zr 4d": {"electrons_per_atom": 2.3, "centre_eV": -2.97, "lower_mark_eV": -7.7, "upper_mark_eV": -1.1}, "Se 4p": {"electrons_per_atom": 4.7, "centre_eV": -1.76, "lower_mark_eV": -3.2, "upper_mark_eV": -0.6}, "F 2p": {"electrons_per_atom": 5.6, "centre_eV": -5.19, "lower_mark_eV": -5.7, "upper_mark_eV": -4.4}}, "shares_within_0.3_eV_of_the_valence_band_top_percent": {"Se 4p": 93, "Zr 4d": 4, "F 2p": 1, "the rest": 2}, "shares_within_0.3_eV_of_the_conduction_band_bottom_percent": {"Zr 4d": 75, "Se 4p": 16, "the rest": 8}, "shares_of_the_highest_filled_state_percent": {"Se 4p": 95, "Zr 4d": 3, "F 2p": 1, "the rest": 1}, "shares_of_the_lowest_empty_state_percent": {"Zr 4d": 74, "Se 4p": 15, "the rest": 11}}, "structure": {"cell": {"a": 7.554, "b": 3.876, "c": 8.904, "beta": 108.17}, "sites": [["K", "2e", 0.1876, 0.25, 0.298], ["Zr", "2e", 0.3241, 0.25, 0.8173], ["Se", "2e", 0.6539, 0.25, 0.3766], ["Se", "2e", 0.6998, 0.25, 0.9696], ["F", "2e", 0.0462, 0.25, 0.7488]], "relaxed_in": "r²SCAN+rVV10", "starting_structure": "a calculated one from the Alexandria database"}, "ground_state": {"method": "r²SCAN+rVV10", "program": "our DFT code", "energy_above_hull_meV_per_atom": 0, "magnetic_order": "none"}, "notes_on_the_results": {"notes": ["The highest energy at which K 3p holds most of the states is −12.72 eV, and the next band begins 0.20 eV above that."]}, "run_times": {"this_property": ["Our DFT code, r²SCAN+rVV10 single point with density of states (10 atoms, 84 k-points, 784-point k-mesh for the density of states): 31 s on 16 vCPUs (Intel Xeon)."]}}